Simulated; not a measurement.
{"formula": "Cd4GeSe6", "space_group": "Cc", "property": "Bader charges", "method": {"name": "r²SCAN+rVV10, with Bader's analysis of the density", "program": "our DFT code", "known_error": "In our tests on over 100 crystals, our DFT code's and VASP's mean charges of an element differed by 0.01 e in the median, and by about 0.3 e at most, in perchlorates, where our DFT code's match a calculation with all the electrons."}, "notes": ["Sites are numbered by element in the order of the structure's list, and are given only where an element's atoms differ by 0.05 e or more.", "A Bader charge is not an oxidation state: in a salt it's usually smaller, and in an alloy it also counts how the atoms share the space.", "Our own script averages the atoms' charges, and gives any maximum of the density on a bond between two like atoms of a non-metal or metalloid to those atoms.", "The remaining notes are on the crystal's structure and ground state.", "The gap in r²SCAN+rVV10 is typically 20 to 30% too narrow, by our tests."], "values": {"mean_charges_e": {"Cd": 0.84, "Ge": 1.05, "Se": -0.73}, "charges_of_unlike_sites_e": {"Se1": -0.7, "Se2": -0.71, "Se3": -0.71, "Se4": -0.78, "Se5": -0.71, "Se6": -0.79}, "mean_basin_volumes_Å3": {"Cd": 20.8, "Ge": 14.5, "Se": 32.1}}, "structure": {"cell": {"a": 12.893, "b": 7.439, "c": 12.89, "beta": 109.88}, "sites": [["Cd", "4a", 0, 0.0755, 0], ["Cd", "4a", 0.1323, 0.2993, 0.3418], ["Cd", "4a", 0.3142, 0.3891, 0.6925], ["Cd", "4a", 0.3423, 0.1061, 0.0075], ["Ge", "4a", 0.066, 0.2315, 0.7558], ["Se", "4a", 0.1074, 0.4852, 0.6684], ["Se", "4a", 0.1442, 0.2818, 0.9456], ["Se", "4a", 0.1452, 0.0178, 0.2041], ["Se", "4a", 0.3215, 0.2476, 0.5064], ["Se", "4a", 0.3749, 0.2588, 0.2064], ["Se", "4a", 0.4473, 0.2708, 0.8859]], "relaxed_in": "r²SCAN+rVV10", "starting_structure": "a measured one from the Crystallography Open Database"}, "ground_state": {"method": "r²SCAN+rVV10", "program": "our DFT code", "energy_above_hull_meV_per_atom": 1, "magnetic_order": "none"}, "run_times": {"this_property": ["Our DFT code, r²SCAN+rVV10 single point with Bader charges (22 atoms, 64 k-points): 43 s on 16 vCPUs (AMD EPYC)."]}}